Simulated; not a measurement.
{"formula": "FeAlGe", "space_group": "P4/nmm", "property": "a calculation that gave no result", "of": {"calculation": "small strains"}, "method": {"name": "small strains, for the crystal as relaxed in r²SCAN", "program": "The DFT code for the ground state"}, "notes": ["The remaining notes are on the crystal's structure and ground state.", "r²SCAN puts the magnetic metals Cr, Fe and Co too low in energy beside many of their compounds, so one that has been made can seem unstable, most of all where that element is among its competing phases.", "r²SCAN can give a metal moments that are too large, or that the real one lacks, and can choose the wrong order."], "caution": "The crystal's structure or ground state is in some doubt; see the notes after the results.", "structure": {"origin_choice": 2, "cell": {"a": 3.958, "c": 5.565}, "sites": [["Fe", "2a", 0.75, 0.25, 0], ["Al", "2c", 0.25, 0.25, 0.2795], ["Ge", "2c", 0.25, 0.25, 0.7342]], "relaxed_in": "r²SCAN", "starting_structure": "a guess, made by putting other elements into another crystal's structure, and relaxing or resizing it with learned potentials"}, "ground_state": {"method": "r²SCAN", "program": "dft", "energy_above_hull_meV_per_atom": 64, "magnetic_order": "antiferromagnetic"}, "notes_on_the_results": {"notes": ["A strained cell's electrons did not reach self-consistency.", "The remaining notes are on the crystal's structure and ground state.", "In its magnetic order, a distortion strains the crystal by up to 2.7%, which is averaged out in the structure that is given."]}, "run_times": {"this_calculation": ["r²SCAN relaxation in a fixed cell for the elastic constants, 4 runs (12 atoms, 13×13×13 k-mesh, spin-polarised): from 10 min (5 steps) to 16 min (6 steps) on 16 vCPUs (AMD EPYC), summing to 50 min.", "r²SCAN relaxation in a fixed cell for the elastic constants, with its SCF unconverged, 4 runs (12 atoms, 13×13×13 k-mesh, spin-polarised): 10 to 25 min each on 16 vCPUs, summing to 71 min.", "Together these used 32 vCPU-hours."]}}